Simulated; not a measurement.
{"formula": "Cs2MgPu2S6", "space_group": "C2/m", "property": "effective masses", "method": {"name": "r²SCAN+rVV10 without spin–orbit coupling or phonons, as the bare bands' conductivity masses, averaged over each edge's carriers at 300 K", "program": "The DFT code and BoltzTraP2 26.3.1"}, "notes": ["A carrier's mass is the harmonic mean over directions.", "The distance to the next band is the least at one k-point, among the states within 0.1 eV of the edge.", "A density-of-states mass is that of one band with both spins which would hold as many carriers.", "The moments are held in their order, which a real crystal may have lost at 300 K. Another order, even of nearly the same energy, can halve or double a heavy mass.", "Values are capped at 50 mₑ. A heavier mass is only rough, and the interpolation's noise can make it far too light.", "In reality an actinide's 5f bands are much changed by spin–orbit coupling and by correlation, which are left out, so the figures for any edge that is made of them are only a rough guide.", "Coordinates of k are in the reciprocal axes of the conventional cell.", "The remaining notes are on the crystal's structure and ground state.", "A partly filled 5f shell has several states in r²SCAN, and a calculation can end in one that is up to 0.1 eV per atom above the lowest, with another gap and another ranking of the magnetic orders.", "r²SCAN puts the filled 5f levels of plutonium too high and the empty ones too low, so the real gap may be much wider than r²SCAN's.", "With spin–orbit coupling a gap in r²SCAN+rVV10 is usually too narrow, so it needn't be nearer the real one than the gap without.", "r²SCAN+rVV10 can choose the wrong magnetic order, or give one to a crystal that really has none."], "caution": "Some of these results are doubtful; see the notes after them.", "structure": {"cell": {"a": 6.911, "b": 11.717, "c": 8.417, "beta": 104.81}, "sites": [["Cs", "4g", 0, 0.1661, 0], ["Mg", "2c", 0, 0, 0.5], ["Pu", "4h", 0, 0.3336, 0.5], ["S", "4i", 0.2706, 0, 0.3244], ["S", "8j", 0.2241, 0.1665, 0.6749]], "relaxed_in": "r²SCAN+rVV10", "starting_structure": "a calculated one from the Alexandria database"}, "values": {"electron_mass_mₑ": 14, "electron_masses_by_direction_mₑ": {"along b": 7.5, "along a": 12, "normal to the ab plane": "over 50"}, "electron_density_of_states_mass_mₑ": 15, "effective_density_of_conduction_states_at_300_K_per_cm3": 1.4e+21, "conduction_bottom_at": "zone-boundary point k = (0, 0, 0.5)", "distance_to_the_next_conduction_band_of_its_spin_eV": 0.0, "distance_to_the_conduction_bottom_of_the_other_spin_eV": 1.24, "hole_mass_mₑ": 3.5, "hole_masses_by_direction_mₑ": {"at 4° from a": 1.7, "along b": 4.4, "at 4° from the normal to the ab plane": 18}, "hole_density_of_states_mass_mₑ": 2.5, "effective_density_of_valence_states_at_300_K_per_cm3": 9.8e+19, "valence_top_at": "Γ", "distance_to_the_next_valence_band_of_its_spin_eV": 0.23, "distance_to_the_valence_top_of_the_other_spin_eV": 0.82}, "ground_state": {"method": "r²SCAN+rVV10", "program": "dft", "energy_above_hull_meV_per_atom": 30, "magnetic_order": "ferromagnetic", "kind_of_order_is_decided_in_this_method": false}, "notes_on_the_results": {"notes": ["The conduction band comes within 0.02 eV of its bottom at Γ too.", "Electrons, whose edge lies at the zone-boundary point k = (0, 0, 0.5): 7.54 mₑ along b, 11.6 along a and 320 normal to the ab plane, with a harmonic mean of 13.5. Their band comes within 0.02 eV of that edge at Γ, where the gap counts as direct. Their density-of-states mass, that of one band with both spins which would hold as many carriers as all their valleys do, is 14.9 mₑ. Two bands of one spin meet at the edge, to within 5 meV. The other spin's edge lies about 1.24 eV higher.", "HSE06 puts a band edge in another valley, so the masses may differ from these.", "The gap of these bands, 0.62 eV, is well under HSE06's, 1.79, so their edges may be other states than the real ones, or have other shapes.", "The remaining notes are on the crystal's structure and ground state.", "The ground state's moments on plutonium are the spins alone, without the orbital moments that spin–orbit coupling brings. The real moments on plutonium, and their order, may be quite different, or they may vanish.", "The magnetic order is undecided, since the lowest states are too close to rank with confidence."], "on_the_method": {"known_error": "We have no test on magnets or on bands as narrow as its electrons' and holes', whose masses depend strongly on the functional, and whose real carriers often hop as small polarons."}}, "run_times": {"this_property": ["r²SCAN+rVV10 single point with band energies, 6 runs (11 atoms, 144 k-points, spin-polarised): from 92 s to 2.1 min (both of those: bands at 320 k-points) on 16 vCPUs (Intel Xeon), summing to 11 min.", "BoltzTraP2, band interpolation and Boltzmann transport (11 atoms, 8 bands, 502 irreducible k-points): 9 s on 4 vCPUs (AMD EPYC).", "Together these used 3.0 vCPU-hours."]}}